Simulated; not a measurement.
{"reaction": "[SnCl₂(OH)₂(H₂O)₂] + 2 H⁺ + 2 e⁻ ⇌ [SnCl₂(H₂O)] + 3 H₂O", "what": "Reduction of Sn(IV) with 2 × chloride, at a net charge of 0, to Sn(II), with a proton for each electron", "ligand": {"name": "chloride", "as_a_neutral_molecule": "HCl", "SMILES_without_its_movable_protons,_and_with_its_donors_numbered": "[Cl-:1]"}, "about": "An equilibrium in water at 25 °C and infinite dilution, of the sort that decides what wet etches, cleans and polishes dissolve and keep in solution. A complex here has one central atom, and is given in its lowest form found, with whatever number of bound waters that has. Ions and ligands are crossed to fill series, so many of these species would really precipitate, polymerise or react further, or form too slowly to be seen, and none of that is considered.", "series": ["Reduction of M(IV) with 2 × chloride, at a net charge of 0, to M(II), with a proton for each electron", "Reduction of Sn(IV) with 2 × L, at a net charge of 0, to Sn(II), with a proton for each electron", "Reduction of Sn(IV) with n × chloride, at a net charge of 0, to Sn(II), with a proton for each electron", "Reduction of Sn(IV) with 2 × chloride, at a net charge of q, to Sn(II), with a proton for each electron"], "method": {"solvent": "There are two models of the water, both inside a continuum. The fuller one gives each solute 12 explicit outer waters, beyond any that are bound to its centre. The other has no outer waters. The continuum has no hydrogen bonds, and hydrates small or highly charged ions too weakly, so without outer waters a reaction that neutralises charge is often too favourable by many powers of ten.", "structures": "The learned potential OrbMol-v2, with a cheap continuum and corrections from DFT, searched the number of bound waters, the donors, the protons' places, the shape and the conformation. The lowest forms were then relaxed in B3LYP-D4 by PySCF, in C-PCM water with SMD's radii, with def2-SVP on H to F, def2-TZVP on heavier atoms (less the main groups' f functions), and diffuse functions on N, chalcogens and halogens. They were ranked by their free energy in ωB97M-V, the main method, less 8 kJ/mol for each bound water, which is our estimate of its gain from outer waters. The lowest was given outer waters, as were any close second and any likely form with one or two more bound waters, which may last only among outer ones. The lowest of those was then taken, by that method and the potential's vibrations, or by DFT's own where those were in doubt. It's used in every method. The model with no outer waters uses the form from which that cluster was begun, which needn't be its own lowest. Except under its clusters, a species is described below as it is with no outer waters.", "outer_waters": "The learned potential searched about 250 arrangements of the outer waters on that form, and B3LYP-D4 relaxed the whole of the likeliest cluster in which the solute keeps its protons and ligands. Its vibrations are from one-sided differences of DFT's forces, less the potential's estimate of their anharmonic error. A solute X has the chemical potential of X(H₂O)₁₂, less that of (H₂O)₁₂ at a twelfth of the liquid's concentration. One minimum so stands for the liquid's many arrangements. Bound waters may come off as it relaxes, which leaves more than 12 outer ones, and those further ones are subtracted at water's own chemical potential. The solute's conformation isn't searched again among the waters, so it may keep an inner hydrogen bond that they would really open. A free ligand, or an ion with only water's ligands, usually has the mean of two or three independent searches. Any CCSD(T) value with outer waters is ωB97M-V's, plus what CCSD(T) changes in the reaction without them, in which each proton is for this counted as H₃O⁺ less H₂O. There is none if a species has another form among the waters.", "free_energies": "All methods share the terms for nuclear motion: a rigid rotor with B3LYP-D4's unscaled harmonic vibrations, from differences of its forces, with Grimme's free-rotor entropy for modes under about 100 cm⁻¹. Small imaginary wavenumbers, which waters' nearly free turns often give, count as real. The terms include the spin's multiplicity and the symmetry number, which for a complex and its clusters is that of its donors on the nearest ideal polyhedron, halved if it's chiral and its ligand isn't. A linear complex has the whole molecule's, if that is larger. Other forms, conformers and orbital degeneracy aren't counted. Solutes are at 1 mol/L, and water is the pure liquid.", "energies": "Final energies are single points by PySCF, in the def2-TZVPD basis with density fitting, in SMD's continuum of water at 25 °C, with SMD18's radii for Br and I and at least 2 Å for each metal. Elements past Kr have def2's scalar-relativistic core potentials, and there is no other relativity, no spin–orbit coupling and no counterpoise correction. The second continuum is C-PCM, with 1.2 times the van der Waals radii (1.32 Å for H, and at least 2.4 Å for metals) and no surface tensions. The values in a vacuum are on the same structures. There most ions with two or more negative charges don't bind their last electrons, which only the basis holds in. CCSD(T) is a composite estimate of its basis limit in a vacuum, with ωB97M-V's solvation energy added: Hartree–Fock in quadruple zeta, MP2's correlation extrapolated from triple and quadruple zeta (both by PySCF), and Psi4's DLPNO-CCSD(T) less its local MP2 in triple zeta, with its normal cut-offs, but for a tight one on pairs and looser ones on triples. The bases are jun-cc-pV(n+d)Z for H, B to F and Al to Cl, cc-pwCVnZ for the d block, and aug-cc-pwCVnZ less its highest diffuse shell for the heavier p block, with core potentials from Cu on. The d block's outer cores and the heavier p block's d shells are correlated, and other cores are frozen. On 14 small reactions of ours, the local approximation was 0.014 eV (0.6% of their mean size) from canonical CCSD(T) on average, and at most 0.04 eV (3%), and bound every complex a little too weakly.", "water": "With outer waters, a water molecule's chemical potential is the step from (H₂O)₁₂ to (H₂O)₁₃, by the means of about 16 searches of each. Without them, it's that of one molecule in the continuum, at 55.34 mol/L.", "electrons": "The electron is at the standard hydrogen electrode, with H₂ gas at 1 bar calculated in the same method.", "properties": "Charges, spins and Wiberg's bond orders are of ωB97M-V's orbitals in SMD, in intrinsic atomic orbitals that are built on the free atoms' Hartree–Fock orbitals. The frontier levels are that calculation's too, where the lowest empty one is often a diffuse state, and the dipole is about the centre of mass.", "tests": "Of 464 species that were searched again with twice the starts, 13 came out over 14 kJ/mol lower with outer waters, which is 2.5 powers of ten in a constant, and 13 as much higher. The largest fall was 25 kJ/mol. Of 925 searches of outer waters on ions that had several, 1 ended over 25 kJ/mol above their middle one, or the lower of two. Such a stray is left out, but wouldn't be noticed in a complex with a ligand, which nearly always has only one. In 189 reactions with no outer waters, ωB97M-V/def2-QZVPPD was 2.9 kJ/mol from the main method on average (4.2% of their free energies' mean size). In 189 reactions with no outer waters, ωB97M-V by Psi4 was 0.9 kJ/mol from the main method on average (1.3% of their free energies' mean size).", "runs": "The runs below include those on rival forms, whose warnings needn't apply to the forms that are used."}, "results": [{"model": "with 12 outer waters", "equation": "[SnCl₂(OH)₂(H₂O)₂] + 2 H⁺ + 2 e⁻ ⇌ [SnCl₂(H₂O)] + 3 H₂O", "known_error": "Against 76 potentials that were measured, or follow from measured constants, ωB97M-V's values with 12 outer waters were 0.20 V off on average (34% of their mean size), with a mean error of +0.12. The other methods' average misses were: PBE0-D3(BJ) 0.19, r²SCAN-D4 0.31, CCSD(T) 0.08 (on 12). Between like-charged cases that differ only in the ion or the ligand, the 104 changes were off by 35% of their measured mean size, and 96% of the 83 of 0.2 V or more had the right sign. Within one oxidation state, the 46 changes were off by 14% of their measured mean size, and 100% of the 35 of 0.2 V or more had the right sign. The check of ωB97M-V, whose marks were 0.3 V, 50% and 85%, was passed. For the 4 with this case's charges, the mean error was +0.08. For the 4 with this ion, the mean error was −0.08. For the 6 with this ligand, the mean error was +0.02, with a standard deviation of 0.19.", "scatter": "Independent searches of one solute's outer waters scatter by about 6 kJ/mol, which here is a standard deviation of about 0.04 in the value.", "standard potential against the hydrogen electrode, in V": {"ωB97M-V": 0.19, "PBE0-D3(BJ)": 0.37, "r²SCAN-D4": 0.15, "CCSD(T)": 0.18}, "agreement": "The 4 methods agree in sign, and span 0.22, or 116% of ωB97M-V's value. They share the structures and the model of the water, whose errors aren't in that spread."}, {"model": "with no outer waters", "equation": "[SnCl₂(OH)₂(H₂O)₂] + 2 H⁺ + 2 e⁻ ⇌ [SnCl₂(H₂O)] + 3 H₂O", "known_error": "Against 76 potentials that were measured, or follow from measured constants, ωB97M-V's values with no outer waters were 0.47 V off on average (83% of their mean size), with a mean error of +0.43. The other methods' average misses were: PBE0-D3(BJ) 0.36, r²SCAN-D4 0.27, LC-ωPBE-D3(BJ) 0.44, CCSD(T) 0.29 (on 12). Between like-charged cases that differ only in the ion or the ligand, the 104 changes were off by 29% of their measured mean size, and 99% of the 83 of 0.2 V or more had the right sign. Within one oxidation state, the 46 changes were off by 18% of their measured mean size, and 100% of the 35 of 0.2 V or more had the right sign. The check of ωB97M-V, whose marks were 0.3 V, 50% and 85%, was missed. For the 4 with this case's charges, the mean error was +0.25. For the 4 with this ion, the mean error was +0.70. For the 6 with this ligand, the mean error was +0.51, with a standard deviation of 0.38.", "standard potential against the hydrogen electrode, in V": {"ωB97M-V": 0.45, "PBE0-D3(BJ)": 0.54, "r²SCAN-D4": 0.36, "LC-ωPBE-D3(BJ)": 0.37, "CCSD(T)": 0.44}, "agreement": "The 5 methods agree in sign, and span 0.18, or 40% of ωB97M-V's value. They share the structures and the model of the water, whose errors aren't in that spread.", "in_another_continuum": {"ωB97M-V in C-PCM": 0.42}}], "change_per_unit_of_pH_V": -0.059, "free_energy's_parts_kJ_per_mol, with H₂ as the reductant": {"ωB97M-V energy in a vacuum": -32.5, "ωB97M-V SMD solvation": -23.3, "B3LYP-D4 nuclear motion, with spin and symmetry": -31.8, "total with no outer waters": -87.5, "ωB97M-V change to the model with outer waters": 50.4, "total with 12 outer waters": -37.1}, "species": [{"species": "[SnCl₂(OH)₂(H₂O)₂]", "spin": "singlet", "coordination_number": 6, "shape": "octahedral", "opposite_each_other": ["Cl and H₂O", "Cl and OH", "H₂O and OH"], "bonds_to_the_centre": [{"donor": "Cl", "B3LYP-D4_lengths_Å": [2.416, 2.425], "ωB97M-V_bond_orders": [0.68, 0.67]}, {"donor": "OH", "B3LYP-D4_lengths_Å": [2.017, 2.019], "ωB97M-V_bond_orders": [0.6, 0.62]}, {"donor": "H₂O", "B3LYP-D4_lengths_Å": [2.281, 2.287], "ωB97M-V_bond_orders": [0.28, 0.27]}], "ωB97M-V_charges_e": {"Sn": 1.72, "Cl, on average": -0.49, "H₂O, on average": 0.18, "OH, on average": -0.55}, "most_positive_proton": {"on": "O", "ωB97M-V_charge_e": 0.445, "B3LYP-D4_bond_length_Å": 0.974}, "ωB97M-V_levels_eV": {"highest filled": -10.65, "lowest empty": -0.131}, "ωB97M-V_dipole_D": 13.92, "ωB97M-V_SMD_solvation_energy_kJ_per_mol": -153.7, "CCSD_T1_diagnostic": 0.013, "B3LYP-D4_zero_point_energy_kJ_per_mol": 202.7, "symmetry_number": 0.5, "searched": {"relaxations by the learned potential": 264, "constitutions ranked by DFT": 11, "forms that DFT began to relax": 8}, "other_forms": [{"form": "[SnCl₂(OH)₂(H₂O)]", "spin": "singlet", "shape": "trigonal bipyramidal", "donors": {"Cl": 2, "H₂O": 1, "OH": 2}, "free_energy_above_it_with_no_outer_waters_kJ_per_mol": {"ωB97M-V": 9.1, "PBE0-D3(BJ)": 3.7, "r²SCAN-D4": 11.4, "LC-ωPBE-D3(BJ)": 5.2}}], "B3LYP-D4_harmonic_wavenumbers_cm⁻¹": "94 102 104 108 126 145 152 155 165 171 181 190 194 262 272 307 322 462 505 543 556 640 676 872 879 1564 1581 3711 3714 3776 3781 3788 3790", "B3LYP-D4_atoms_Å": "Sn 0.000 0.000 0.000; Cl -0.811 -1.357 1.827; Cl 1.524 -1.680 -0.859; O -1.469 -1.011 -1.423; O 0.670 1.158 -1.854; O 1.339 1.027 1.107; O -1.514 1.332 -0.024; H 0.998 0.643 -2.614; H -1.384 1.983 0.686; H -2.201 -0.424 -1.686; H 1.827 1.658 0.553; H -1.102 -1.374 -2.249; H -0.021 1.749 -2.204", "its_clusters_with_outer_waters": [{"hydrogen_bonds_given_to_the_outer_waters": 6, "hydrogen_bonds_taken_from_them": 5, "ωB97M-V_charge_on_them_e": 0.2, "B3LYP-D4_bonds_to_the_centre_Å": {"Cl": [2.461, 2.462], "OH": [2.031, 2.046], "H₂O": [2.171, 2.196]}, "ωB97M-V_chemical_potential_less_that_with_no_outer_waters_kJ_per_mol": -17.3}], "the_first_cluster's_B3LYP-D4_atoms_Å": "Sn 0.000 0.000 0.000; Cl -1.225 -0.456 2.085; Cl 0.722 -2.353 -0.062; O -1.707 -0.651 -1.218; O 0.997 0.309 -1.904; O 1.663 0.700 0.932; O -0.874 1.841 -0.183; H 1.127 -0.451 -2.537; H -0.227 2.540 0.040; H -2.063 0.117 -1.750; H 2.483 0.427 0.456; H -1.485 -1.369 -1.897; H 0.713 1.108 -2.466; O 1.478 3.352 0.585; H 1.654 2.393 0.799; H 1.438 3.820 1.432; O 5.390 -4.213 -2.082; H 5.693 -4.567 -1.230; H 5.088 -4.992 -2.574; O 1.170 4.428 -1.930; H 1.278 4.084 -1.011; H 0.519 5.142 -1.855; O -4.313 -0.243 1.037; H -4.400 -0.637 0.154; H -3.422 -0.511 1.331; O 0.302 2.305 -3.420; H 0.567 3.112 -2.910; H -0.672 2.247 -3.328; O 3.461 -2.286 -1.825; H 2.810 -2.583 -1.164; H 4.135 -3.007 -1.892; O -1.139 -2.429 -3.058; H -0.189 -2.286 -3.279; H -1.186 -3.334 -2.713; O -3.451 2.420 0.688; H -2.514 2.233 0.440; H -3.834 1.528 0.840; O -2.263 1.680 -2.463; H -3.146 2.107 -2.375; H -1.773 1.963 -1.649; O -4.641 2.907 -1.726; H -4.669 3.858 -1.909; H -4.261 2.829 -0.812; O 4.047 0.034 -0.383; H 3.913 -0.763 -0.948; H 4.225 0.752 -1.008; O 1.479 -1.717 -3.582; H 1.758 -1.433 -4.466; H 2.296 -2.023 -3.112"}, {"species": "[SnCl₂(H₂O)]", "spin": "singlet", "coordination_number": 3, "shape": "trigonal pyramidal", "bonds_to_the_centre": [{"donor": "Cl", "B3LYP-D4_lengths_Å": [2.513, 2.518], "ωB97M-V_bond_orders": [0.7, 0.7]}, {"donor": "H₂O", "B3LYP-D4_lengths_Å": [2.378], "ωB97M-V_bond_orders": [0.3]}], "ωB97M-V_charges_e": {"Sn": 0.96, "Cl, on average": -0.56, "H₂O": 0.16}, "most_positive_proton": {"on": "O", "ωB97M-V_charge_e": 0.439, "B3LYP-D4_bond_length_Å": 0.974}, "ωB97M-V_levels_eV": {"highest filled": -9.339, "lowest empty": 0.443}, "ωB97M-V_dipole_D": 8.34, "ωB97M-V_SMD_solvation_energy_kJ_per_mol": -84.5, "CCSD_T1_diagnostic": 0.0131, "B3LYP-D4_zero_point_energy_kJ_per_mol": 68.2, "symmetry_number": 1, "searched": {"relaxations by the learned potential": 264, "constitutions ranked by DFT": 13, "forms that DFT began to relax": 7}, "other_forms": [{"form": "[SnCl₂(H₂O)₂]", "spin": "singlet", "shape": "seesaw", "donors": {"Cl": 2, "H₂O": 2}, "free_energy_above_it_with_no_outer_waters_kJ_per_mol": {"ωB97M-V": 2.6, "PBE0-D3(BJ)": 3.5, "r²SCAN-D4": 1.3, "LC-ωPBE-D3(BJ)": 5.4}}], "B3LYP-D4_harmonic_wavenumbers_cm⁻¹": "86 98 112 151 235 238 272 482 633 1589 3716 3794", "B3LYP-D4_atoms_Å": "Sn 0.000 0.000 0.000; Cl 2.253 -0.708 0.876; Cl -1.065 -2.255 0.310; O -0.733 0.466 2.213; H -0.393 1.303 2.574; H -0.545 -0.207 2.893", "forms_compared_with_outer_waters": {"about": "Each is from its own search, and as DFT left it. Their free energies are by ωB97M-V and B3LYP-D4's vibrations, since the learned potential's were in doubt here.", "forms": [{"form": "[SnCl₂(H₂O)]", "spin": "singlet", "shape": "trigonal pyramidal", "donors": {"Cl": 2, "H₂O": 1}, "free_energy_kJ_per_mol": 0}, {"form": "[SnCl₂(H₂O)₂]", "spin": "singlet", "shape": "seesaw", "donors": {"Cl": 2, "H₂O": 2}, "free_energy_kJ_per_mol": 15}]}, "its_clusters_with_outer_waters": [{"hydrogen_bonds_given_to_the_outer_waters": 2, "hydrogen_bonds_taken_from_them": 3, "ωB97M-V_charge_on_them_e": 0.08, "B3LYP-D4_bonds_to_the_centre_Å": {"Cl": [2.534, 2.589], "H₂O": [2.235]}, "ωB97M-V_chemical_potential_less_that_with_no_outer_waters_kJ_per_mol": 6.0}], "the_first_cluster's_B3LYP-D4_atoms_Å": "Sn 0.000 0.000 0.000; Cl 1.748 -0.966 1.647; Cl 0.177 -1.957 -1.600; O -1.715 -0.980 1.047; H -1.957 -0.552 1.920; H -1.854 -1.975 1.163; O 1.907 -3.896 3.167; H 1.679 -4.665 2.584; H 1.863 -3.115 2.586; O -4.046 -1.909 4.378; H -3.463 -1.173 4.086; H -3.472 -2.706 4.321; O -6.028 -2.236 2.548; H -6.281 -1.350 2.248; H -5.309 -2.084 3.219; O -0.480 -4.865 -0.183; H -1.152 -4.438 0.407; H -0.100 -4.109 -0.667; O -2.267 0.031 3.446; H -1.392 -0.127 3.895; H -2.449 0.979 3.526; O 1.317 -5.988 1.515; H 0.657 -5.608 0.876; H 0.849 -6.710 1.961; O -2.241 -3.523 1.381; H -2.242 -3.756 2.343; H -3.183 -3.618 1.080; O -4.835 -3.730 0.604; H -4.983 -3.306 -0.255; H -5.310 -3.157 1.261; O 0.100 -3.263 5.034; H 0.791 -3.571 4.381; H 0.401 -3.559 5.907; O 0.142 -0.583 4.478; H 0.111 -1.534 4.753; H 0.695 -0.585 3.673; O -2.295 -4.050 4.064; H -1.422 -3.833 4.482; H -2.511 -4.953 4.342; O 1.151 1.025 6.508; H 0.790 0.458 5.787; H 0.373 1.299 7.014"}], "run_times": ["a search by a learned potential (OrbMol-v2, with a cheap continuum), with single points by B3LYP-D4 in C-PCM water in PySCF, 3 runs (3 to 13 atoms): 18 to 105 s each on 8 vCPUs (AMD EPYC).", "relaxation of the likeliest forms by B3LYP-D4 in C-PCM water, in PySCF, 3 runs (12 to 13 atoms): 172 to 292 s each on 8 vCPUs (AMD EPYC).", "a search by a learned potential (OrbMol-v2, with a cheap continuum), with single points and forces by B3LYP-D4 in C-PCM water in PySCF, 2 runs (12 to 13 atoms): 82 to 142 s each on 8 vCPUs (AMD EPYC, Intel Xeon).", "relaxation of the likeliest forms by B3LYP-D4 in C-PCM water, in PySCF, 2 runs (3 to 9 atoms): 17 to 77 s each on 4 vCPUs (AMD EPYC, Intel Xeon).", "vibrations by B3LYP-D4 in C-PCM water, in PySCF, 5 runs (2 to 10 atoms): 5 to 242 s each on 4 vCPUs (AMD EPYC).", "def2-TZVPD single points in PySCF, in four functionals in SMD water, and in ωB97M-V also in C-PCM and a vacuum, 10 runs (2 to 13 atoms): 5 to 237 s each on 4 vCPUs (AMD EPYC).", "vibrations by B3LYP-D4 in C-PCM water, in PySCF (13 atoms): 177 s on 16 vCPUs (Intel Xeon).", "a search of outer waters by a learned potential (OrbMol-v2, with a cheap continuum), 4 runs (42 to 49 atoms): 348 to 917 s each on 32 vCPUs (AMD EPYC, Intel Xeon).", "relaxation with outer waters by B3LYP-D4 in C-PCM water, in PySCF, 4 runs (42 to 49 atoms): 384 to 1,332 s each on 16 vCPUs (AMD EPYC, Intel Xeon).", "vibrations with outer waters by B3LYP-D4 in C-PCM water, in PySCF, 7 runs (42 to 49 atoms): 857 to 2,123 s each on 32 vCPUs (AMD EPYC, Intel Xeon).", "def2-TZVPD single points in PySCF, in three functionals in SMD water, 4 runs (42 to 49 atoms): 827 to 1,030 s each on 16 vCPUs (AMD EPYC, Intel Xeon).", "a search for forms with more bound waters by a learned potential (OrbMol-v2, with a cheap continuum), with single points by B3LYP-D4 in C-PCM water in PySCF (12 atoms): 32 s on 8 vCPUs (AMD EPYC).", "relaxation by B3LYP-D4 in C-PCM water, in PySCF (2 atoms): 17 s on 4 vCPUs (AMD EPYC)."]}